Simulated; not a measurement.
{"formula": "HfZr3O8", "space_group": "P1", "property": "point defect", "of": {"defect": "Hf on Zr's site", "site": ["Zr", "1a", 0.534, 0.9992, 0.501]}, "method": {"name": "HSE06 supercell at one k-point, with the atoms relaxed from where r²SCAN left them after a search in PBEsol, and corrected for its size, with r²SCAN's changes of energy in a larger supercell of 192 atoms", "program": "VASP 6.6.1, with our DFT code for the band gap and the permittivities, and pydefect 0.10.1 for the correction", "known_error": "This sort of defect wasn't checked systematically, but donors' levels deeper than 0.1 eV were 0.3 eV from measured ones on average, and anion vacancies' 0.5 eV; those tests had no larger supercell and no relaxation in the hybrid."}, "notes": ["Where Hf has a partly filled d or f shell, its levels are less sure, since its starting structures and spins are r²SCAN's, and a hybrid too can misplace such a shell.", "The remaining notes are on the crystal's structure and ground state.", "The gap in r²SCAN is typically 20 to 30% too narrow, by our tests."], "caution": "Some of these results are doubtful; see the notes after them.", "values": {"host_band_gap_eV": 5.56, "stable_charges": null, "transition_levels": [{"charges": "+2/0", "above_valence_band_eV": null, "below_conduction_band_eV": null}]}, "structure": {"cell": {"a": 5.062, "b": 5.088, "c": 5.276, "alpha": 89.92, "beta": 89.98, "gamma": 89.85}, "sites": [["Hf", "1a", 0, 0, 0], ["Zr", "1a", 0.0015, 0.4996, 0.5627], ["Zr", "1a", 0.534, 0.9992, 0.501], ["Zr", "1a", 0.5339, 0.4999, 0.0624], ["O", "1a", 0.1996, 0.8585, 0.6688], ["O", "1a", 0.2, 0.3551, 0.8999], ["O", "1a", 0.3337, 0.8597, 0.1672], ["O", "1a", 0.3392, 0.361, 0.4006], ["O", "1a", 0.732, 0.7508, 0.8025], ["O", "1a", 0.7329, 0.2495, 0.7626], ["O", "1a", 0.8059, 0.7519, 0.3005], ["O", "1a", 0.807, 0.2502, 0.261]], "relaxed_in": "r²SCAN", "starting_structure": "an ordered model of a disordered alloy, made by putting other elements into a structure from the Materials Project or the Crystallography Open Database and relaxing it with the learned potential PET-OMat"}, "ground_state": {"method": "r²SCAN", "program": "our DFT code", "energy_above_hull_meV_per_atom": 18, "magnetic_order": "none"}, "notes_on_the_results": {"notes": ["Charges from +2 to −2 were calculated, in a supercell of 96 atoms whose images lie 10.6 Å apart. There, at one mean-value k-point, away from Γ, VASP relaxed 120 defect structures with PBEsol, and then, with r²SCAN, the best at each charge that the defect held. A relaxation stops, often at its first step in the second functional, once it is predicted to gain under 4 meV more in the first or 8 meV in the second, and that gain is counted. One that runs out of steps may have up to 50 meV left. The size correction (after Kumagai and Oba) uses a static permittivity of 21 to 27 by axis. Each of three sites of Zr had its own search through the charges. The numbers here are for the site Zr2, on which the defect costs least in r²SCAN, to within 0.1 eV, in mid-gap.", "VASP then relaxed the perfect cell and three of the defect's structures in HSE06, on the same lattice. The perfect cell's atoms moved by up to 0.02 Å, which gained 0.04 eV, and the defect's structures were given the same moves beforehand. The valence-band top is the perfect cell's highest level, moved by r²SCAN's step from its k-point to the true top. The gap of 5.56 eV is HSE06's by our DFT code on r²SCAN's structure, plus the 0.02 eV by which relaxing widened it at the cell's k-point. These values leave out spin–orbit coupling, which hardly changes the ground state's gap.", "The study in r²SCAN has these doubts. A hole traps itself beside it by 0.60 eV, and in the perfect crystal by 0.47 eV, so the defect hardly binds it, and the energy and levels at a charge of +1 aren't counted. Whether a charge more positive than 0 is stable isn't known, since that turns on an energy that this method can't give. The hybrid started only from its structures, so a level beside a charge of +1 isn't settled here either.", "With r²SCAN, VASP also relaxed the states that are stable or nearly so in a larger supercell, of 192 atoms whose images lie 14.3 Å apart, and corrected them likewise. That changed their energies by 0.00 eV at +2, +0.01 eV at +1 and 0.00 eV at 0. HSE06 wasn't run in that cell, and its energies at those charges are given the same changes.", "As the Fermi level rises through the gap, the defect's charge seems to go from +2 to 0. (+2/0) isn't settled, and came out 0.72 eV above the valence-band top and 4.83 eV below the conduction-band bottom. It takes more than one electron at once (negative U), and there the charge +1 lies 0.31 eV higher. No negative state was found to be stable in the gap.", "Counting from the valence-band top, the study from r²SCAN's energies, in HSE06's gap of 5.54 eV on r²SCAN's structure, has (+2/+1) unsettled at 0.55 eV; (+1/0) at 0.60 eV. That study's energy at a charge of +1 isn't plain r²SCAN's, whose self-interaction tends to spread a carrier. The trapped hole's energy is taken from its orbital, as calculated in the same structure without that carrier. Not all of that study's levels are settled.", "At a charge of 0, it has 7 O at 2.03 to 2.27 Å, where Zr had 7 O at 2.04 to 2.28 Å. At a charge of +2, it has 7 O at 2.00 to 2.28 Å, where Zr had 7 O at 2.04 to 2.28 Å, and lies 0.3 Å off the site, and one O atom has moved 1.0 Å off its site.", "The defect's own relaxation in HSE06 gained 0.03 eV at +2, 0.02 eV at +1 and 0.00 eV at 0. With self-interaction taken out, the study in r²SCAN traps a hole 0.60 eV from the valence-band top, at a charge of +1. Methods can differ by half an eV or more on such a carrier, even on one structure.", "The following capture's numbers are only for information, and aren't settled, since one of its two states isn't counted as stable. At a charge of +2 the defect can capture an electron from the conduction-band bottom, which frees 4.52 eV. The atoms then move, by 6.0 amu^½ Å in mass-weighted distance, and give 4.06 eV to phonons, so the emission peaks at 0.46 eV. Of that relaxation, 0.28 eV is the correction for the cell's size, mostly for the ions' polarisation beyond it. The motion and its forces are only those within the cell. By the forces that set off that motion, the phonons' mean energy is 64 meV, and so the Huang–Rhys factor is 64. That makes the band 1.20 eV wide at half its height in the cold, and 1.31 eV at 300 K. The two states' parabolas cross 0.01 eV up, which is the classical barrier to capture without light. Any error in HSE06's gap passes into these energies. This capture is at the level (+2/+1), 1.03 eV above the valence-band top and 4.52 eV below the conduction-band bottom. That isn't among the levels above, since the state at a charge of +1 misses being stable by 0.31 eV where it comes nearest. In that state, with one unpaired electron and 65% of the atoms' spin on one O, it has 7 O at 2.08 to 2.24 Å, where Zr had 7 O at 2.04 to 2.28 Å.", "The levels on the other sites are only for information, and are from r²SCAN's energies in the first supercell, counted from HSE06's valence-band top. On Zr1 it costs as much in mid-gap, and has (+2/+1) unsettled at 0.49 eV; (+1/0) at 0.56 eV. On Zr3 it costs as much in mid-gap, and has (+2/+1) unsettled at 0.51 eV; (+1/0) at 0.61 eV.", "An electron that might trap itself beside it wasn't sought. This Hf has no valence electron left to give once the defect's charge is 0, so at +2 the further holes are on the host's atoms, some of which may have formed a new bond. Only the nearest neighbours are listed, so longer bonds may be left out. An element's sites are numbered in the order in which the structure lists them.", "HSE06 often makes so wide a gap too narrow, by a few tenths of an eV or, in the widest, by over 2 eV, so levels may lie further from one edge or both than is given, and one just inside the true gap may be missed."]}, "run_times": {"this_property": ["Our DFT code, r²SCAN single point (12 atoms, 72 k-points): 7 s on 4 vCPUs (AMD EPYC 9R45).", "Our DFT code, HSE06 single point with band energies (12 atoms, 36 k-points, bands at 8 k-points): 76 s on 16 vCPUs (AMD EPYC).", "Our DFT code, r²SCAN single point with band energies (12 atoms, 128 k-points, bands at 4 k-points): 14 s on 4 vCPUs (Intel Xeon 6975P-C).", "Our DFT code, r²SCAN DFPT Γ-point phonons, permittivity and Born charges with their ground state (12 atoms, 72 k-points, further k-points of its own for the field's response): 3.4 min on 4 vCPUs (Intel Xeon Platinum 8259CL).", "pydefect, finite-size charge corrections, 141 runs: 2 to 6 s each on 4 vCPUs, summing to 6.0 min.", "Its runs, timed or not, include those on the perfect crystal, and the semilocal search for the defect's structures."]}}